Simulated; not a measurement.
{"formula": "TlHg2InBr4", "space_group": "P1", "property": "relaxed structure and formation energy", "method": {"name": "r²SCAN+rVV10", "program": "our DFT code", "known_error": "On layered crystals in our tests, it missed measured formation enthalpies by 0.08 eV per atom and volumes by 1.9% on average. Its competing phases and elements may have used any of our builds. Put on one zero, their energies agreed within 0.13 meV per atom in nine of ten, but about one magnetic run in fifty ended in another state."}, "notes": ["DFT took every step of the relaxation. No distortion of lower symmetry was looked for, except any that an order of spins or orbitals brings, so the crystal may be unstable against one.", "The values with spin–orbit coupling rest on a further run, with no atom moved. All the others leave it out. In our tests on six compounds, our DFT code and VASP differed by 0.01 eV per atom on average in the coupling's effect on the formation energy.", "The hull is built from a list of measured and predicted phases of these elements, in the same method. Most of those were relaxed by a learned potential and then loosely by DFT, which in a few left the potential's cell as it was.", "Without spin–orbit coupling, which lowers free atoms of Tl, Pb, Bi and Po, the cohesive energy is too high.", "A label such as Hg1 counts that element's sites, in the structure's order.", "Our list of phases has no other structure of this formula, so none was compared.", "Without spin–orbit coupling, the gap in r²SCAN+rVV10 of a halide of Tl or Pb is typically about 10% too narrow.", "With spin–orbit coupling a gap in r²SCAN+rVV10 is usually too narrow, so it needn't be nearer the real one than the gap without."], "caution": "Some of these results are doubtful; see the notes after them.", "values": {"formation_energy_eV_per_atom": -0.654, "energy_above_hull_meV_per_atom": 96, "cohesive_energy_eV_per_atom": 2.21, "band_gap_eV": 1.96, "gap_is_direct": false, "least_direct_gap_eV": 2.11, "density_g_per_cm3": 6.46, "volume_Å3_per_atom": 33.4, "magnetic_order": "none", "formation_energy_with_spin_orbit_eV_per_atom": -0.614, "band_gap_with_spin_orbit_eV": 1.83, "least_direct_gap_with_spin_orbit_eV": 1.97, "dimensions_of_bonding": 2, "is_polar": true, "nearest_neighbours_Å": {"In–Br": 2.5, "Hg–Hg": 3.17, "Tl–Hg": 3.18}, "neighbours": {"Tl": "2 Hg at 3.18 and 3.31 Å and 5 Br at 3.40 to 3.56 Å [1 more Br at 3.80 Å]", "Hg1 and Hg2": "1 Hg at 3.17 Å and 1 Tl at 3.18 to 3.31 Å (Hg–Hg–Tl 101 to 120°)", "In": "4 Br (1 at 2.50, 2 at 2.52 and 1 at 2.55 Å) [InBr₄ tetrahedron, angles 106 to 115°]", "Br1 and Br4": "1 In at 2.50 to 2.52 Å and 1 Tl at 3.40 to 3.41 Å (In–Br–Tl 91 to 105°)", "Br2": "1 In at 2.52 Å", "Br3": "1 In at 2.55 Å and 2 Tl at 3.44 and 3.54 Å"}, "shortest_distances_of_other_pairs_Å": {"Hg–In": 3.88}, "lowest_mixture_of_other_formulas": [{"formula": "Tl3InBr6", "space_group": "P4_2/m", "share_of_atoms": 0.417, "formation_energy_eV_per_atom": -0.996, "structure_is_by_analogy": true}, {"formula": "InBr3", "space_group": "C2/m", "share_of_atoms": 0.333, "formation_energy_eV_per_atom": -1.007, "structure_is_from": "the Materials Project"}, {"formula": "Hg", "share_of_atoms": 0.25}], "energy_above_that_mixture_meV_per_atom": 96, "lower_form_from_a_second_start": {"space_group": "P1", "cell": {"a": 6.365, "b": 6.412, "c": 7.386, "alpha": 90.09, "beta": 93.95, "gamma": 117.4}, "sites": [["Tl", "1a", 0, 0, 0], ["Hg", "1a", -0.0205, 0.4849, 0.138], ["Hg", "1a", 0.5015, 0.5367, 0.1068], ["In", "1a", 0.4825, 0.2661, 0.5993], ["Br", "1a", 0.1162, 0.3188, 0.6269], ["Br", "1a", 0.449, 0.0175, 0.325], ["Br", "1a", 0.4853, 0.0022, 0.8541], ["Br", "1a", 0.8144, 0.678, 0.6019]]}}, "structure": {"cell": {"a": 6.764, "b": 6.447, "c": 6.77, "alpha": 88.84, "beta": 98.7, "gamma": 113.58}, "sites": [["Tl", "1a", 0, 0, 0], ["Hg", "1a", 0.1728, 0.5286, 0.1751], ["Hg", "1a", 0.6833, 0.6655, 0.2776], ["In", "1a", 0.5467, 0.2675, 0.7203], ["Br", "1a", -0.1021, 0.3094, 0.6131], ["Br", "1a", 0.2079, -0.0149, 0.5125], ["Br", "1a", 0.55, 0.1221, 1.0733], ["Br", "1a", 0.5162, 0.6438, 0.7375]], "relaxed_in": "r²SCAN+rVV10", "before_relaxation": {"source": "a calculated one from the Alexandria database", "space_group": "P1", "cell": {"a": 6.649, "b": 7.139, "c": 7.935, "alpha": 96.35, "beta": 99.38, "gamma": 111.26}, "sites": [["Tl", "1a", 0, 0, 0], ["Hg", "1a", 0.173, 0.4715, 0.2288], ["Hg", "1a", 0.7186, 0.6317, 0.2129], ["In", "1a", 0.6313, 0.2425, 0.6582], ["Br", "1a", 0.0189, 0.2471, 0.671], ["Br", "1a", 0.3717, 0.0084, 0.3821], ["Br", "1a", 0.5228, 0.0912, 0.926], ["Br", "1a", 0.6459, 0.6046, 0.6758]]}}, "notes_on_the_results": {"notes": ["The crystal's relaxation moved far from the starting structure.", "Through its 5 Br, Tl shares an edge with 1 In, and corners with 2 Tl (Tl–Br–Tl 152°) and 3 In. Through its 4 Br, In shares an edge with 1 Tl, and corners with 3 Tl. That count leaves out Hg.", "The strongest bonds, judged by their lengths, form layers, and the shortest contact between those is Hg–Br at 3.45 Å.", "Started from a learned potential's guess instead, DFT relaxes the crystal into another form, with space group P1 and 33.35 Å³ per atom, which is 4 meV per atom lower.", "Neighbours in that form: Tl has 4 Hg at 3.33 to 3.49 Å and 4 Br at 3.33 to 3.40 Å [1 more Br at 3.56 Å]. Hg1 and Hg2 have 2 Hg at 3.20 to 3.21 Å and 2 Tl at 3.33 to 3.49 Å. In has 4 Br (2 at 2.51, 1 at 2.53 and 1 at 2.54 Å) [InBr₄ tetrahedron, angles 101 to 119°]. Br1 and Br4 have 1 In at 2.51 to 2.53 Å and 1 Tl at 3.35 to 3.40 Å (In–Br–Tl 90 to 119°). Br2 has 1 In at 2.51 Å. Br3 has 1 In at 2.54 Å and 2 Tl at 3.33 and 3.38 Å.", "In that form the strongest bonds, judged by their lengths, form layers, and the shortest contact between those is Br–Br at 3.51 Å.", "The other values and the later notes are of the crystal, and not of that form.", "The formation energy is relative to hcp Tl, solid Hg, fcc In and solid Br₂.", "No moments survive from a start with parallel spins.", "The band gap is indirect, from the zone-boundary point k = (0, 0.5, −0.5) to a point near k = (0.11, 0.17, 0.33). The least direct gap lies at a point near k = (0.11, 0.22, 0.33). Here k is in the reciprocal axes of the conventional cell."]}, "run_times": {"relaxation_and_ground_state": ["The learned potential PET-MAD, first guess at the structure, which DFT may not use (8 atoms): 12 s on 4 vCPUs (AMD EPYC).", "Our DFT code, r²SCAN+rVV10 single point (8 atoms, 48 k-points, spin-polarised): 10 s on 16 vCPUs (Intel Xeon).", "Our DFT code, r²SCAN+rVV10 single point, 2 runs (8 atoms): 14 s (3×3×3 k-mesh) and 28 s (36 k-points, spin-polarised) on 4 vCPUs (Intel Xeon).", "Our DFT code, r²SCAN+rVV10 relaxation, 7 runs (8 atoms): from 7 s (3×3×3 k-mesh, 2 steps) to 35 s (168 k-points, 7 steps) on 16 vCPUs (Intel Xeon), summing to 1.9 min.", "Our DFT code, r²SCAN+rVV10 single point with band energies, 2 runs (8 atoms, 48 k-points): 8 s (bands at 39 k-points) and 13 s (bands at 144 k-points) on 16 vCPUs (Intel Xeon).", "Our DFT code, r²SCAN+rVV10+SOC single point with band energies, 2 runs (8 atoms, 3×3×3 k-mesh): 16 s (bands at 16 k-points) and 27 s (with a search for the band edges over many further k-points) on 16 vCPUs (Intel Xeon).", "Together these used 53 vCPU-minutes."]}}